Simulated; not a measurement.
{"material": "amorphous Zn₆₂Sn₃₈ oxide", "family": "amorphous oxide semiconductors", "design": {"base": "Zn", "second": "Sn", "second_percent": 38, "third": null, "third_percent": 0, "fourth": null, "fourth_percent": 0}, "nominal_atomic_percent": {"O": 57.98, "Sn": 15.97, "Zn": 26.05}, "method": "One cell of this glass, which learned potentials quenched from the melt and DFT then relaxed. One cell's values scatter about the glass's. Springs kept the hot anions from pairing. So fast a quench leaves more disorder than a real glass has, and the composition may really crystallise or unmix. VASP then calculated the cells in r²SCAN+rVV10 at one k-point, without spin. A cell counts as relaxed if no force is over 0.15 eV/Å. A learned potential proposes how the ions follow a strain or a field, and directions in which it slides are pinned. That can leave one cell's modulus a fifth too high. The moduli are Voigt's averages, an upper bound. Neighbours are counted within 1.32 times the cation's usual distance to its three nearest anions, and their means are over the cations. The mean bond length averages each kind of bond's median. The formation energy is from the elements' crystals and molecules, whose runs had their own cutoff and k-meshes, with no correction. The electrons' responses are plain r²SCAN's. ε∞ is from our DFT code, by perturbation theory on a 3×3×3 mesh, with the cells as VASP had relaxed them. The ions' part of κ is VASP's, with Born charges from a finite field at one k-point. The spectrum is VASP's, of independent electrons on a 3×3×3 mesh, with the empty bands raised by HSE06's shift. Tauc's line is fitted where α is 30,000 to 200,000 per cm, and no gap is given where it ends well below the cells' lowest transitions. The index is at 633 nm, from our DFT code's ε∞, with that spectrum's dispersion.", "check_against_measurements": {"summary": "Against measurements on dense films and bulk glasses of oxides and oxynitrides, this method's mean error, and its root-mean-square error in a change, were: density 1% low and 5% (45 cases); Young's modulus 18% low and 21% (29 cases); index 1% high and 3% (34 cases); dielectric constant κ 3% low and 37% (76 cases); Tauc gap 13% low and 23% (31 cases, and 1 with no value). Over amorphous materials of all sorts, they were 1% high and 2% for 50 bond lengths, and 1% high and 13% for 53 coordination numbers. No formation energy or thermal conductivity was compared. Those cases had ε∞ from VASP's finite field at one k-point, so the index and κ with our DFT code's ε∞ haven't been compared with measurements.", "properties": {"density": {"bar": "met", "least_change_taken_as_resolved": "12%"}, "Young's modulus": {"bar": "missed, with an error in a change of 21% (23% among films), against a bar of 11% and 64% for predicting no change", "least_change_taken_as_resolved": "26%"}, "refractive index": {"bar": "missed, with an error in a change of 4.1% among films, against a bar of 3.5% and 19% for predicting no change", "least_change_taken_as_resolved": "7%"}, "dielectric constant κ": {"bar": "missed, with an error in a change of 37% (45% among films), against a bar of 15% and 90% for predicting no change", "least_change_taken_as_resolved": "57%"}, "mean bond length": {"bar": "missed, with an error in a change of 2.7% among films, against a bar of 2% and 22% for predicting no change", "least_change_taken_as_resolved": "4%"}, "mean coordination number": {"bar": "missed, with an error in a change of 13% (15% among films), against a bar of 10% and 69% for predicting no change", "least_change_taken_as_resolved": "17%"}}}, "atoms_in_the_cell": {"O": 58, "Sn": 16, "Zn": 26}, "density_g_per_cm3": 6.088, "youngs_modulus_gpa": 106.591, "mean_coordination": 4.81, "mean_bond_length_angstrom": 2.022, "formation_energy_ev_per_atom": -1.661, "static_dielectric_constant": 13.759, "refractive_index": 2.124, "bulk_modulus_gpa": 118.659, "shear_modulus_gpa": 39.47, "electronic_dielectric_constant": 4.257, "hse06_gap_between_levels_at_gamma_ev": 2.474, "failures": [], "structure_from_the_learned_potential": {"cubic_cell_side_angstrom": 10.761, "positions_angstrom": {"O": [[3.73, 4.828, 8.11], [1.577, 2.625, 9.426], [7.814, 2.776, 4.403], [6.325, 7.311, 1.544], [0.982, 0.83, 1.18], [0.424, 6.8, 4.756], [10.095, 2.451, 7.449], [10.191, 9.967, 7.547], [0.766, 9.392, 5.432], [2.409, 7.034, 10.427], [9.634, 0.563, 10.366], [7.439, 9.75, 0.781], [6.822, 6.186, 7.211], [10.333, 4.147, 4.688], [0.238, 1.505, 4.324], [4.125, 5.984, 2.218], [5.879, 8.763, 6.598], [5.268, 10.052, 9.465], [6.428, 8.611, 3.894], [3.8, 0.887, 0.521], [4.304, 1.772, 8.509], [8.223, 10.506, 4.877], [9.485, 5.639, 2.697], [3.003, 0.857, 3.504], [6.801, 5.45, 4.137], [0.769, 5.123, 10.343], [4.886, 3.992, 5.759], [7.884, 8.342, 9.056], [9.14, 8.632, 2.45], [8.678, 7.636, 5.511], [7.536, 0.33, 7.99], [5.047, 3.214, 2.979], [6.022, 0.383, 2.57], [10.336, 8.909, 10.518], [2.324, 2.266, 6.041], [1.321, 6.561, 2.089], [9.196, 3.373, 9.839], [1.131, 4.524, 7.08], [7.046, 4.458, 1.246], [2.932, 10.32, 6.508], [1.518, 3.869, 2.136], [1.795, 10.218, 9.173], [9.099, 6.481, 10.507], [4.802, 6.804, 4.804], [6.67, 3.13, 7.669], [6.52, 1.734, 0.045], [3.386, 8.771, 3.949], [9.525, 5.202, 7.859], [0.484, 7.445, 8.145], [9.046, 0.548, 2.345], [4.031, 4.333, 0.136], [5.457, 1.058, 5.594], [4.219, 9.232, 1.403], [9.325, 3.127, 1.857], [5.324, 6.843, 9.558], [3.026, 7.872, 7.356], [2.615, 4.926, 4.498], [1.191, 9.348, 2.368]], "Sn": [[3.521, 6.673, 8.818], [4.614, 4.908, 3.977], [0.17, 3.883, 8.825], [0.452, 2.852, 5.872], [8.059, 4.269, 3.101], [2.726, 10.576, 1.882], [5.628, 10.634, 0.603], [6.718, 7.168, 5.454], [0.293, 7.09, 10.14], [4.827, 7.88, 2.82], [0.795, 5.214, 3.518], [1.393, 9.239, 7.447], [10.32, 10.048, 1.42], [2.462, 5.305, 1.018], [7.6, 9.938, 2.937], [8.893, 10.047, 9.022]], "Zn": [[7.917, 7.833, 0.588], [3.419, 3.226, 9.39], [9.584, 9.39, 5.752], [6.232, 1.533, 8.797], [8.481, 1.961, 0.47], [2.953, 4.193, 6.319], [0.806, 0.966, 9.916], [5.614, 4.764, 7.469], [9.081, 1.39, 4.183], [1.838, 0.296, 4.928], [6.431, 2.757, 5.715], [8.323, 6.562, 8.437], [0.012, 6.15, 6.583], [4.03, 8.747, 5.811], [9.033, 4.715, 0.529], [5.644, 5.83, 0.571], [0.364, 2.331, 2.34], [4.839, 1.415, 3.743], [6.754, 10.504, 6.252], [9.429, 7.236, 3.765], [8.451, 3.442, 7.946], [5.988, 8.492, 8.578], [1.543, 8.191, 3.938], [3.864, 1.268, 6.696], [5.525, 3.088, 1.121], [3.539, 0.149, 9.326]]}}, "structure_relaxed_by_dft": {"cubic_cell_side_angstrom": 10.728, "positions_angstrom": {"O": [[3.685, 4.794, 8.093], [1.575, 2.571, 9.324], [7.77, 2.772, 4.371], [6.275, 7.266, 1.51], [0.994, 0.835, 1.189], [0.441, 6.813, 4.708], [10.07, 2.438, 7.353], [10.153, 9.9, 7.599], [0.75, 9.401, 5.48], [2.494, 7.028, 10.423], [9.616, 0.551, 10.367], [7.434, 9.704, 0.767], [6.817, 6.139, 7.177], [10.278, 4.155, 4.596], [0.241, 1.508, 4.288], [4.029, 5.985, 2.209], [5.866, 8.73, 6.576], [5.24, 9.988, 9.441], [6.427, 8.563, 3.866], [3.809, 0.906, 0.529], [4.308, 1.756, 8.497], [8.194, 10.482, 4.877], [9.422, 5.682, 2.695], [2.986, 0.885, 3.507], [6.763, 5.437, 4.113], [0.9, 5.069, 10.206], [4.848, 3.997, 5.737], [7.848, 8.274, 9.054], [9.117, 8.625, 2.469], [8.653, 7.614, 5.557], [7.533, 0.311, 7.996], [5.015, 3.21, 2.961], [6.004, 0.388, 2.56], [10.302, 8.86, 10.545], [2.316, 2.271, 5.989], [1.143, 6.525, 1.807], [9.192, 3.314, 9.767], [1.124, 4.533, 7.01], [7.015, 4.441, 1.218], [2.913, 10.321, 6.566], [1.534, 3.87, 2.117], [1.797, 10.13, 9.231], [9.114, 6.428, 10.506], [4.765, 6.784, 4.765], [6.637, 3.119, 7.645], [6.522, 1.707, 0.044], [3.392, 8.796, 3.947], [9.497, 5.173, 7.809], [0.551, 7.384, 8.238], [9.013, 0.569, 2.349], [4.075, 4.28, 0.132], [5.444, 1.053, 5.587], [4.21, 9.212, 1.412], [9.311, 3.146, 1.837], [5.291, 6.768, 9.456], [3.011, 7.837, 7.276], [2.552, 4.928, 4.439], [1.206, 9.306, 2.379]], "Sn": [[3.461, 6.652, 8.751], [4.56, 4.895, 3.947], [0.179, 3.859, 8.751], [0.458, 2.895, 5.791], [8.04, 4.276, 3.084], [2.727, 10.558, 1.89], [5.618, 10.585, 0.594], [6.688, 7.126, 5.439], [0.356, 7.041, 10.303], [4.805, 7.848, 2.811], [0.742, 5.258, 3.416], [1.382, 9.191, 7.491], [10.302, 10.029, 1.446], [2.485, 5.248, 0.961], [7.578, 9.922, 2.94], [8.849, 9.977, 9.07]], "Zn": [[7.924, 7.761, 0.635], [3.404, 3.188, 9.366], [9.534, 9.384, 5.799], [6.23, 1.522, 8.776], [8.463, 1.928, 0.501], [2.939, 4.222, 6.283], [0.795, 0.951, 9.884], [5.579, 4.752, 7.495], [9.052, 1.399, 4.192], [1.845, 0.346, 4.967], [6.402, 2.774, 5.69], [8.328, 6.537, 8.407], [0.035, 6.188, 6.585], [4.03, 8.803, 5.807], [8.942, 4.648, 0.453], [5.625, 5.796, 0.49], [0.374, 2.333, 2.342], [4.828, 1.42, 3.746], [6.74, 10.479, 6.264], [9.375, 7.253, 3.8], [8.429, 3.409, 7.871], [5.964, 8.438, 8.556], [1.548, 8.264, 4.029], [3.855, 1.312, 6.684], [5.503, 3.042, 1.108], [3.523, 0.141, 9.29]]}}, "run_times": ["r²SCAN response to a field in our DFT code, 4 runs (100 atoms): 29 to 33 s each on one H100."]}